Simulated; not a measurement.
{"material": "amorphous C₇₃H₂₇ at 2.521 g/cm³", "family": "covalent amorphous films", "design": {"base": "C", "second": "H", "second_percent": 27, "third": null, "third_percent": 0, "fourth": null, "fourth_percent": 0, "packing": 88}, "nominal_atomic_percent": {"C": 73.0, "H": 27.0}, "method": "One cell of this glass, which learned potentials quenched from the melt and DFT then relaxed. One cell's values scatter about the glass's. Springs hindered gas molecules from forming while it was hot, and where there is Si they also hinder any O from bonding to C or H. The density is an input. So fast a quench leaves far more dangling bonds than a real film has, and the composition may really crystallise or unmix. VASP then calculated the cells in r²SCAN+rVV10 at one k-point, without spin. A learned potential proposes how the ions follow a strain or a field, and directions in which it slides are pinned. That can leave one cell's modulus a fifth too high. The moduli are Voigt's averages, an upper bound. Neighbours are counted within 0.4 Å of the sum of their covalent radii but not across four-membered rings, and their means are over the atoms other than hydrogen. The mean bond length averages each kind of bond's median, and leaves out bonds to hydrogen. The formation energy is from the elements' crystals and molecules, with no correction. The electrons' responses are plain r²SCAN's. The spectrum is of independent electrons on a finer mesh, with the empty bands raised by HSE06's shift. The index is at 633 nm, from ε∞ in a finite field, with that spectrum's dispersion.", "check_against_measurements": {"summary": "Against measurements on deposited films, at their measured densities, this method's mean error, and its root-mean-square error in a change, were: Young's modulus 15% high and 31% (9 cases, and 4 with no value); index 31% high and 76% (10 cases, and 7 with no value); dielectric constant κ 4% low and 23% (13 cases, and 1 with no value). Over amorphous materials of all sorts, they were 1% high and 2% for 50 bond lengths, and 1% high and 13% for 53 coordination numbers. The index did no better than predicting no change. No formation energy or thermal conductivity was compared.", "properties": {"Young's modulus": {"bar": "missed, with an error in a change of 31%, against a bar of 22% and 143% for predicting no change", "least_change_taken_as_resolved": "37%"}, "dielectric constant κ": {"bar": "missed, with an error in a change of 23%, against a bar of 15% and 40% for predicting no change", "least_change_taken_as_resolved": "27%"}, "mean bond length": {"bar": "missed, with an error in a change of 2.7% among films, against a bar of 2% and 22% for predicting no change", "least_change_taken_as_resolved": "4%"}, "mean coordination number": {"bar": "missed, with an error in a change of 13% (15% among films), against a bar of 10% and 69% for predicting no change", "least_change_taken_as_resolved": "17%"}}, "failed": {"refractive index": "an error in a change of 76%, against a bar of 3.5% and 18% for predicting no change"}}, "atoms_in_the_cell": {"C": 92, "H": 34}, "density_g_per_cm3": 2.521, "youngs_modulus_gpa": 372.081, "mean_coordination": 3.5, "mean_bond_length_angstrom": 1.489, "formation_energy_ev_per_atom": 0.392, "pressure_gpa": 17.049, "bulk_modulus_gpa": 236.036, "shear_modulus_gpa": 150.364, "failures": [], "structure_from_the_learned_potential": {"cubic_cell_side_angstrom": 9.087, "positions_angstrom": {"C": [[3.352, 5.501, 3.936], [7.462, 5.862, 6.496], [0.436, 2.019, 4.628], [3.384, 8.38, 5.074], [4.429, 5.957, 5.096], [1.203, 4.684, 4.046], [2.559, 4.691, 8.539], [7.95, 8.766, 4.893], [0.082, 7.764, 8.929], [2.158, 0.933, 1.092], [5.045, 8.526, 7.976], [6.069, 2.102, 8.938], [7.796, 6.823, 7.402], [8.885, 8.356, 3.768], [5.815, 3.071, 5.653], [5.86, 3.422, 0.569], [7.025, 5.687, 2.35], [5.742, 8.366, 5.601], [4.475, 7.5, 5.426], [7.862, 1.372, 3.009], [8.954, 2.443, 3.354], [7.262, 8.27, 2.013], [1.184, 8.165, 7.937], [8.749, 6.912, 3.341], [8.777, 4.422, 1.187], [8.407, 6.027, 4.49], [8.519, 6.428, 8.531], [2.485, 8.381, 8.384], [5.515, 3.2, 3.078], [0.823, 8.596, 6.553], [8.798, 2.69, 8.036], [6.6, 3.297, 1.901], [6.059, 8.553, 7.041], [4.002, 5.489, 6.592], [5.895, 0.716, 4.973], [7.521, 8.376, 7.374], [2.536, 8.694, 0.731], [3.508, 6.466, 2.764], [8.352, 4.067, 7.951], [4.438, 3.812, 0.954], [4.212, 6.248, 8.934], [5.748, 5.455, 4.473], [3.303, 8.948, 3.687], [1.872, 3.781, 3.174], [1.888, 1.447, 2.343], [3.25, 0.236, 6.239], [3.628, 8.679, 7.58], [4.872, 6.57, 2.257], [3.275, 2.538, 6.987], [7.807, 6.87, 2.113], [2.814, 3.616, 6.349], [8.658, 3.926, 5.682], [2.423, 7.731, 1.619], [0.475, 3.276, 1.173], [3.402, 3.598, 9.056], [7.034, 6.203, 5.132], [2.659, 4.912, 7.014], [8.162, 3.731, 3.491], [2.273, 0.912, 3.581], [4.764, 5.858, 7.657], [3.185, 4.099, 3.15], [8.487, 0.079, 6.42], [1.764, 1.683, 8.989], [1.794, 0.608, 6.097], [7.126, 0.815, 4.363], [5.502, 3.926, 4.438], [6.296, 1.125, 0.98], [8.883, 4.622, 4.405], [5.585, 8.082, 0.206], [8.041, 4.59, 6.697], [6.84, 7.687, 4.921], [1.076, 2.716, 2.433], [5.809, 5.903, 2.995], [6.802, 8.786, 0.691], [2.49, 6.275, 1.479], [7.063, 1.918, 1.937], [7.972, 8.765, 8.767], [2.748, 7.772, 2.992], [4.166, 3.304, 2.386], [3.117, 2.324, 8.469], [8.66, 1.772, 6.865], [5.003, 7.019, 0.807], [7.679, 4.392, 2.206], [8.903, 2.552, 5.763], [1.525, 1.203, 4.735], [5.108, 1.772, 5.544], [2.019, 5.629, 4.488], [2.983, 5.862, 0.195], [8.551, 5.044, 8.962], [3.96, 1.532, 6.194], [8.4, 0.041, 2.566], [0.604, 2.525, 0.02]], "H": [[0.086, 0.182, 1.821], [8.391, 0.672, 8.779], [1.783, 5.486, 6.736], [1.897, 7.443, 3.564], [1.52, 4.426, 8.698], [7.291, 3.427, 4.027], [5.304, 1.833, 8.236], [1.578, 1.439, 6.751], [6.843, 2.818, 5.803], [5.549, 2.159, 3.386], [6.492, 7.687, 3.902], [1.598, 5.738, 1.796], [8.468, 6.667, 1.307], [3.754, 2.303, 2.313], [1.76, 6.369, 5.209], [6.389, 8.419, 2.645], [9.045, 6.438, 5.276], [6.261, 4.246, 9.068], [4.171, 7.41, 6.473], [3.824, 1.576, 8.787], [0.861, 7.738, 5.877], [0.816, 8.584, 3.988], [0.604, 6.565, 2.962], [0.526, 7.782, 0.817], [2.789, 3.562, 5.282], [4.269, 0.157, 3.269], [2.483, 7.799, 5.182], [5.295, 0.935, 1.438], [4.429, 3.888, 4.573], [4.553, 4.868, 1.116], [1.496, 0.945, 8.25], [5.781, 6.144, 7.503], [6.97, 2.155, 8.354], [5.468, 3.611, 6.53]]}}, "structure_relaxed_by_dft": {"cubic_cell_side_angstrom": 9.087, "positions_angstrom": {"C": [[3.359, 5.485, 3.933], [7.449, 5.872, 6.507], [0.443, 2.037, 4.634], [3.379, 8.378, 5.078], [4.432, 5.954, 5.083], [1.204, 4.682, 4.054], [2.557, 4.676, 8.517], [7.96, 8.78, 4.907], [0.079, 7.777, 8.946], [2.175, 0.934, 1.093], [5.044, 8.542, 7.979], [6.089, 2.121, 8.932], [7.804, 6.832, 7.408], [8.884, 8.357, 3.772], [5.806, 3.065, 5.674], [5.846, 3.426, 0.575], [7.044, 5.702, 2.369], [5.744, 8.372, 5.59], [4.485, 7.501, 5.413], [7.859, 1.388, 3.033], [8.952, 2.452, 3.344], [7.25, 8.29, 2.015], [1.188, 8.154, 7.951], [8.755, 6.913, 3.337], [8.778, 4.435, 1.18], [8.418, 6.031, 4.495], [8.53, 6.432, 8.536], [2.496, 8.355, 8.39], [5.517, 3.194, 3.094], [0.814, 8.578, 6.561], [8.833, 2.692, 8.005], [6.575, 3.282, 1.914], [6.06, 8.565, 7.041], [3.995, 5.486, 6.578], [5.882, 0.711, 4.955], [7.522, 8.379, 7.378], [2.56, 8.683, 0.728], [3.494, 6.444, 2.741], [8.392, 4.068, 7.928], [4.425, 3.802, 0.978], [4.19, 6.247, 8.919], [5.761, 5.459, 4.477], [3.301, 8.94, 3.688], [1.866, 3.78, 3.171], [1.891, 1.452, 2.343], [3.237, 0.227, 6.237], [3.622, 8.686, 7.591], [4.876, 6.545, 2.243], [3.274, 2.53, 6.962], [7.805, 6.891, 2.114], [2.802, 3.605, 6.33], [8.623, 3.922, 5.673], [2.414, 7.725, 1.621], [0.455, 3.271, 1.172], [3.434, 3.595, 9.027], [7.042, 6.215, 5.133], [2.64, 4.905, 7.0], [8.169, 3.741, 3.49], [2.264, 0.907, 3.586], [4.749, 5.849, 7.647], [3.186, 4.077, 3.17], [8.488, 0.073, 6.432], [1.746, 1.669, 9.011], [1.777, 0.595, 6.098], [7.136, 0.848, 4.379], [5.519, 3.928, 4.457], [6.29, 1.125, 0.97], [8.887, 4.626, 4.409], [5.586, 8.073, 0.199], [8.023, 4.598, 6.693], [6.852, 7.7, 4.924], [1.059, 2.716, 2.431], [5.805, 5.914, 3.006], [6.799, 8.793, 0.686], [2.48, 6.261, 1.478], [7.066, 1.924, 1.932], [7.971, 8.768, 8.776], [2.746, 7.765, 2.996], [4.163, 3.287, 2.399], [3.208, 2.344, 8.436], [8.637, 1.763, 6.86], [5.008, 6.995, 0.787], [7.699, 4.412, 2.22], [8.869, 2.559, 5.75], [1.518, 1.204, 4.74], [5.089, 1.765, 5.52], [2.025, 5.624, 4.486], [2.965, 5.848, 0.186], [8.573, 5.048, 8.956], [3.937, 1.516, 6.169], [8.392, 0.054, 2.58], [0.614, 2.522, 0.02]], "H": [[0.076, 0.199, 1.831], [8.38, 0.684, 8.795], [1.752, 5.477, 6.732], [1.899, 7.413, 3.564], [1.526, 4.362, 8.675], [7.295, 3.44, 4.028], [5.368, 1.857, 8.178], [1.541, 1.431, 6.743], [6.828, 2.799, 5.846], [5.549, 2.156, 3.413], [6.532, 7.709, 3.898], [1.576, 5.74, 1.793], [8.458, 6.684, 1.302], [3.762, 2.282, 2.332], [1.768, 6.383, 5.188], [6.368, 8.434, 2.641], [9.059, 6.441, 5.275], [6.236, 4.269, 9.081], [4.219, 7.395, 6.448], [3.868, 1.561, 8.773], [0.846, 7.716, 5.89], [0.824, 8.56, 3.991], [0.611, 6.564, 2.958], [0.523, 7.8, 0.839], [2.826, 3.565, 5.257], [4.271, 0.164, 3.271], [2.483, 7.784, 5.184], [5.289, 0.945, 1.442], [4.449, 3.911, 4.602], [4.518, 4.851, 1.146], [1.564, 0.98, 8.221], [5.768, 6.14, 7.501], [7.016, 2.19, 8.389], [5.445, 3.603, 6.551]]}}, "run_times": ["melt and quenches on learned NEPs in LAMMPS, and an anneal on PET-MAD-S 1.6, 6 runs (125 to 126 atoms): 5,678 to 8,336 s each on 4 vCPUs (AMD EPYC).", "r²SCAN+rVV10 relaxation in VASP, 5 runs (125 to 126 atoms): 328 to 1,178 s each on 16 vCPUs (AMD EPYC, Intel Xeon).", "a step, with no result, 3 runs: 57 to 75 s each on 16 vCPUs (AMD EPYC).", "r²SCAN+rVV10 elastic constants in VASP, with no result: 549 s on 16 vCPUs (AMD EPYC).", "HSE06 levels in VASP, 3 runs (125 to 126 atoms): 82 to 449 s each on 16 vCPUs (AMD EPYC).", "r²SCAN optical spectrum in VASP, 3 runs (125 to 126 atoms): 252 to 403 s each on 16 vCPUs (AMD EPYC, Intel Xeon).", "r²SCAN+rVV10 elastic constants in VASP, 4 runs (126 atoms): 760 to 1,132 s each on 16 vCPUs (AMD EPYC)."]}